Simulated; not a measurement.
{"formula": "Ni2AlSi", "space_group": "P6_3/mmc", "property": "plasma frequency and Fermi velocity", "method": {"name": "r²SCAN", "program": "The DFT code and BoltzTraP2 26.3.1", "known_error": "In our tests on 28 metals, its plasma frequencies missed the measured ones by 13% in the median and were mostly too high, most of all in the magnets Fe and FeSn, at 1.7 and 2.6 times the measured."}, "notes": ["BoltzTraP2 interpolated the bands from 1026 irreducible k-points. The sums over the Fermi surface are at 300 K, without spin–orbit coupling. The plasma frequency is Drude's, unscreened. All electrons are taken to have one mean free path λ, which isn't calculated. Correlations that make electrons heavier are left out."], "values": {"plasma_frequency_eV": 5.81, "rms_fermi_velocity_1e5_m_per_s": 7.69, "resistivity_times_mean_free_path_1e-16_ohm_m2": 11.4, "lowest_plasma_frequency_eV": 4.56, "highest_plasma_frequency_eV": 6.34, "resistivity_times_mean_free_path_along_best_axis_1e-16_ohm_m2": 9.91, "resistivity_times_mean_free_path_along_worst_axis_1e-16_ohm_m2": 16.4}, "structure": {"cell": {"a": 3.826, "c": 7.564}, "sites": [["Ni", "4f", "1/3", "2/3", 0.5831], ["Al", "2c", "1/3", "2/3", 0.25], ["Si", "2a", 0, 0, 0]], "relaxed_in": "r²SCAN", "starting_structure": "a calculated one from the Alexandria database"}, "ground_state": {"method": "r²SCAN", "program": "dft", "energy_above_hull_meV_per_atom": 0, "magnetic_order": "none"}, "notes_on_the_results": {"notes": ["The plasma frequency is 6.34 eV in the ab plane and 4.56 along c, with a root mean square of 5.81. On their own k-mesh, these sums have 0.26 states per eV and atom at the Fermi level.", "The resistivity times λ is 9.91 × 10⁻¹⁶ Ω m² in the ab plane and 16.4 along c, with a harmonic mean of 11.4."]}, "run_times": {"this_property": ["r²SCAN single point with band energies, 2 runs (8 atoms, 600 k-points): 10 s (bands at 165 k-points) and 11 s (bands at 76 k-points) on 4 vCPUs (AMD EPYC).", "r²SCAN single point with band energies, 5 runs (8 atoms, 600 k-points): from 6 s (bands at 427 k-points) to 11 s (bands at 1,026 k-points) on 16 vCPUs (AMD EPYC), summing to 39 s.", "BoltzTraP2, band interpolation and Boltzmann transport, 4 runs (8 atoms, 6 bands): from 9 s (165 irreducible k-points) to 14 s (1,026 irreducible k-points) on 4 vCPUs (AMD EPYC), summing to 45 s.", "Together these used 15 vCPU-minutes."]}}